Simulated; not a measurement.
{"formula": "As2O5", "space_group": "P4_12_12", "property": "point defect", "of": {"defect": "As vacancy", "site": ["As", "4a", 0.0978, 0.0978, 0]}, "method": {"name": "r²SCAN supercell at one k-point, searched from several starting structures in PBEsol, corrected for its size, and set against HSE06's band edges", "program": "VASP 6.6.1, with our DFT code for the band edges and the permittivity, and pydefect 0.10.1 for the correction"}, "notes": ["The remaining notes are on the crystal's structure and ground state.", "A measured crystal that otherwise matches it is reported with a distortion to a lower symmetry, which the calculated one lacks.", "The gap in r²SCAN is typically 20 to 30% too narrow, by our tests."], "caution": "Some of these results are doubtful; see the notes after them.", "values": {"host_band_gap_eV": 3.69, "stable_charges": [3, 2, 1, 0, -1, -3, -5], "transition_levels": [{"charges": "+3/+2", "above_valence_band_eV": 0.99, "below_conduction_band_eV": 2.69}, {"charges": "+2/+1", "above_valence_band_eV": 1.08, "below_conduction_band_eV": 2.6}, {"charges": "+1/0", "above_valence_band_eV": 1.76, "below_conduction_band_eV": 1.92}, {"charges": "0/-1", "above_valence_band_eV": 2.35, "below_conduction_band_eV": 1.34}, {"charges": "-1/-3", "above_valence_band_eV": 2.86, "below_conduction_band_eV": 0.83}, {"charges": "-3/-5", "above_valence_band_eV": 3.53, "below_conduction_band_eV": 0.15}], "formation_energy_with_fermi_level_at_valence_band_top_eV": {"+3": 4.48, "+2": 5.48, "+1": 6.56, "0": 8.33, "-1": 10.68, "-2": 13.88, "-3": 16.39, "-5": 23.46}, "formation_energy_with_fermi_level_in_mid_gap_eV": 8.33, "growth_for_these_energies": {"chemical_potentials_from_elements_at_0_K_eV": {"As": -1.65}, "in_equilibrium_with": ["solid AsO₂ from the Materials Project"]}, "unpaired_electrons": {"+3": 0, "+2": 1, "+1": 0, "0": 1, "-1": 0, "-3": 0, "-5": 0}}, "structure": {"cell": {"a": 8.609, "c": 4.634}, "sites": [["As", "4a", 0.0978, 0.0978, 0], ["As", "4a", 0.7159, 0.7159, 0], ["O", "4a", 0.4444, 0.4444, 0], ["O", "8b", 0.0244, 0.7552, 0.6742], ["O", "8b", 0.1554, 0.264, 0.7692]], "relaxed_in": "r²SCAN", "starting_structure": "a measured one from the Crystallography Open Database"}, "ground_state": {"method": "r²SCAN", "program": "our DFT code", "energy_above_hull_meV_per_atom": 0, "magnetic_order": "none"}, "notes_on_the_results": {"notes": ["Charges from +3 to −5 were calculated, in a supercell of 84 atoms whose images lie 9.8 Å apart. There, at one mean-value k-point, away from Γ, VASP relaxed 74 defect structures with PBEsol, and then, with r²SCAN, the best at each charge that the defect held. A relaxation stops, often at its first step in the second functional, once it is predicted to gain under 4 meV more in the first or 8 meV in the second, and that gain is counted. One that runs out of steps may have up to 50 meV left. The size correction (after Kumagai and Oba) uses a static permittivity of 8.1 to 10.7 by axis. Of two sites it is on the one that is lowest at a charge of −5, by 0.90 eV in PBEsol. Its other charges were started only there, and on another site its levels may differ.", "Aligned by the mean electrostatic potential, HSE06's valence-band top lies 0.91 eV below r²SCAN's, and its conduction-band bottom 0.38 eV above r²SCAN's, whose gap is 2.39 eV with the supercell's settings. Unless it is said below, a deep level stays put while those edges move, so its depth changes by that edge's shift.", "The level (−1/−3) takes more than one electron at once (negative U), and there the charge −2 lies 0.35 eV higher. The level (−3/−5) takes more than one electron at once (negative U), and there the charge −4 lies 0.15 eV higher with its hole self-trapped (and its self-interaction taken out).", "At a charge of −5, its 6 nearest O (at first 1.79 to 1.85 Å away) move by 0.1 to 0.7 Å outwards. At a charge of −3, its 6 nearest O (at first 1.79 to 1.85 Å away) move by up to 0.7 Å outwards and 0.2 Å inwards, and two O have formed a bond of 1.42 Å. At a charge of −1, its 6 nearest O (at first 1.79 to 1.85 Å away) move by up to 0.1 Å outwards and 0.2 Å inwards, and 4 atoms have between them formed 2 O–O bonds of 1.43 Å. At a charge of 0, with one unpaired electron and 94% of the atoms' spin on two O, its 6 nearest O (at first 1.79 to 1.85 Å away) move about 0.1 Å inwards, and 4 atoms have between them formed 2 O–O bonds of 1.43 Å. At a charge of +1, its 6 nearest O (at first 1.79 to 1.85 Å away) move about 0.1 Å inwards, and 6 atoms have between them formed 3 O–O bonds of 1.44 Å.", "By these energies the crystal can't form from O₂ at 1000 K and 1 bar (−1.10 eV for O), so the growth that needs the least of that gas is taken, whether or not it is the best.", "At a charge of +1 the defect can capture an electron from the conduction-band bottom, which frees 1.92 eV. Its luminescence isn't settled, since with the atoms held the charge of 0 didn't stay on the defect, so these numbers are only for information. The atoms then move, by 3.2 amu^½ Å in mass-weighted distance, and give 1.99 eV to phonons, which is more than that, so it gives off no light. Of that relaxation, 0.19 eV is the correction for the cell's size, mostly for the ions' polarisation beyond it. The motion and its forces are only those within the cell. By the forces that set off that motion, the phonons' mean energy is 11 meV, and so the Huang–Rhys factor is 177. The two states' parabolas cross 0.00 eV up, which is the classical barrier to capture without light. Any error in HSE06's gap passes into these energies.", "At a charge of −3 or above, the vacancy's holes can bond the anions around it in many ways. So further starting structures brought those anions together, or moved one towards the empty site. The most promising new structures, if any, were also relaxed in r²SCAN, and count where it finds them clearly lower. A still lower one isn't ruled out. That near the conduction-band bottom, and at so high a charge, (−3/−5) may not lie in the gap at all, given the error of the correction for the cell's size. At a charge of −5 the correction for the cell's size is 5.2 eV. It takes the charge as a point, and hasn't been tested here at so high a charge, so what rests on that state is less sure than usual.", "With the Fermi level at the valence-band top, the formation energy is 20.07 eV at a charge of −4. By these runs that charge is never stable.", "The size correction reaches 5.2 eV, so the energy at a charge of −3 and −5 is less sure. The level (−3/−5) lies inside r²SCAN's own conduction band, and would leave the gap if it moved with that edge to HSE06's. The charge +2 is stable by only 0.05 eV, which is within this method's error, so it may not be stable at all. Its structure at a charge of +3 and +2 isn't described here, and may differ by bonds that are broken or made. HSE06 often makes so wide a gap too narrow, by a few tenths of an eV or, in the widest, by over 2 eV, so levels may lie further from one edge or both than is given, and one just inside the true gap may be missed. The edges' error also passes into the formation energies of charged states, and of those with a shallow or localised carrier."], "on_the_method": {"known_error": "This sort of defect wasn't checked systematically, but donors' levels deeper than 0.1 eV were 0.4 eV from measured ones on average, and anion vacancies' 0.6 eV; formation energies were 0.5 eV off for Schottky and Frenkel pairs, nearly all in halides, and a like calculation of neutral oxygen vacancies was 0.8 eV off."}}, "run_times": {"this_property": ["Our DFT code, r²SCAN single point (28 atoms, 24 k-points): 13 s on 4 vCPUs (AMD EPYC).", "Our DFT code, HSE06 single point (28 atoms, 45 k-points): 75 s on 16 vCPUs (AMD EPYC).", "Our DFT code, r²SCAN single point with band energies (28 atoms, 64 k-points, bands at 4 k-points): 26 s on 4 vCPUs (AMD EPYC).", "Our DFT code, r²SCAN DFPT Γ-point phonons, permittivity and Born charges with their ground state (28 atoms, 54 k-points, further k-points of its own for the field's response): 1.9 min on 16 vCPUs (AMD EPYC).", "pydefect, finite-size charge corrections, 94 runs: 2 to 4 s each on 4 vCPUs, summing to 3.9 min.", "Its runs, timed or not, include those on the perfect crystal, and any on an element, but not those behind its hull of competing phases."]}}